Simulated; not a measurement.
{"formula": "CaSn(BO3)2", "space_group": "R-3", "property": "vacancy", "of": {"defect": "Ca vacancy", "charge": 0}, "method": {"name": "r²SCAN supercell, relaxed in a fixed cell", "program": "dft", "known_error": "In 25 pure metals the vacancy's energy was 0.3 eV from the measured one on average and up to 1.1 eV off, and five vacancies other than O's in compounds with a gap were 0.2 to 1.1 eV too low; no alloy or metallic compound was checked, and of magnetic compounds only two oxides, whose O vacancies were 0.3 and 0.9 eV too high."}, "notes": ["It is in a supercell of 130 atoms that repeats every 11.5 Å.", "In the compound the chemical potential of Ca is at most its element's, and wherever it is lower, the vacancy costs less by as much.", "Only the neutral defect was calculated, though in a crystal with a gap a charged one may cost less.", "The values leave out spin–orbit coupling.", "The remaining notes are on the crystal's structure and ground state.", "The gap in r²SCAN is typically 20 to 30% too narrow, by our tests."], "caution": "Some of these results are doubtful; see the notes after them.", "values": {"formation_energy_with_its_atom_put_in_its_element_eV": 12.02, "the_same_with_no_atom_moved_eV": 12.24, "element_as": "fcc Ca (space group Fm-3m)", "change_of_net_moment_muB": 2.0}, "structure": {"cell": {"a": 4.868, "c": 16.104}, "sites": [["Ca", "3a", 0, 0, 0], ["Sn", "3b", 0, 0, 0.5], ["B", "6c", 0, 0, 0.2396], ["O", "18f", 0.0292, 0.7331, 0.2419]], "relaxed_in": "r²SCAN", "starting_structure": "a measured one from the Crystallography Open Database"}, "ground_state": {"method": "r²SCAN", "program": "dft", "energy_above_hull_meV_per_atom": 0, "magnetic_order": "none"}, "notes_on_the_results": {"notes": ["Relaxing moves the nearest atoms: 6 O by 0.07 Å outwards.", "The crystal's gap in r²SCAN is 4.73 eV, and the vacancy leaves 2.0 empty states about 0.2 eV above the valence band. Its filled levels lie up to about 0.2 eV above the valence band.", "Many real oxides, nitrides and halides trap a hole on one or two anions beside a cation's vacancy, and a functional without exact exchange tends to spread it. So such a vacancy's empty levels may lie much deeper in the gap, and nothing here shows that it is a shallow acceptor.", "A learned potential (PET-OMat) gave DFT its first guess, and found no other low minimum by pushing the atoms around this vacancy. Two further starting structures for DFT had a new bond between two of the vacancy's anions. Those gave no clearly lower form. Also relaxed: the same site from a starting structure with bonded anions, 1.38 eV higher (its largest move is O's 1.66 Å and its shortest new contact is O–O at 1.48 Å)."]}, "run_times": {"this_property": ["The learned potential PET-OMat, relaxations of a supercell with a vacancy (129 atoms, 1 defect position): 2.0 min on 16 vCPUs (AMD EPYC).", "r²SCAN relaxation in a fixed cell, 6 runs (2×2×2 k-mesh): from 25 s (130 atoms, 5 steps) to 2.4 min (129 atoms, 10 steps) on 16 vCPUs (AMD EPYC), summing to 7.8 min.", "r²SCAN single point, 13 runs: from 11 s (10 atoms, 351 k-points) to 2.4 min (129 atoms, 2×2×2 k-mesh, spin-polarised) on 16 vCPUs, summing to 14 min.", "r²SCAN single point (10 atoms, 104 k-points): 15 s on 4 vCPUs (AMD EPYC).", "Together these used 6.5 vCPU-hours.", "Its runs, timed or not, include those on the perfect crystal, but not any shared ones behind its element's energy."]}}